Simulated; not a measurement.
{"formula": "Cd(BF4)Br", "space_group": "C2/m", "property": "effective masses", "method": {"name": "r²SCAN+rVV10 without spin–orbit coupling or phonons, as the bare bands' conductivity masses, averaged over each edge's carriers at 300 K", "program": "The DFT code and BoltzTraP2 26.3.1", "known_error": "We have no test on bands as narrow as its holes', whose masses depend strongly on the functional, and whose real carriers often hop as small polarons, while in our tests the electrons' masses of 12 semiconductors were 8% off HSE06's."}, "notes": ["A carrier's mass is the harmonic mean over directions.", "The distance to the next band is the least at one k-point, among the states within 0.1 eV of the edge.", "Coordinates of k are in the reciprocal axes of the conventional cell.", "The remaining notes are on the crystal's structure and ground state.", "The gap of a halide in r²SCAN+rVV10 is typically 25 to 35% too narrow, by our tests."], "caution": "Some of these results are doubtful; see the notes after them.", "values": {"electron_mass_mₑ": 0.58, "electron_masses_by_direction_mₑ": {"at 10° from the normal to the ab plane": 0.48, "at 10° from a": 0.58, "along b": 0.71}, "electron_density_of_states_mass_mₑ": 0.57, "effective_density_of_conduction_states_at_300_K_per_cm3": 1.1e+19, "conduction_bottom_at": "Γ", "distance_to_the_next_conduction_band_eV": 1.01, "hole_mass_mₑ": 5.4, "hole_masses_by_direction_mₑ": {"at 3° from c": 2.1, "along b": 19, "at 3° from the normal to the bc plane": 29}, "hole_density_of_states_mass_mₑ": 13, "effective_density_of_valence_states_at_300_K_per_cm3": 1.2e+21, "valence_top_at": "near k = (0.33, 0.33, 0)", "distance_to_the_next_valence_band_eV": 0.0}, "structure": {"cell": {"a": 9.948, "b": 6.842, "c": 7.531, "beta": 118.66}, "sites": [["Cd", "4i", 0.192, 0, 0.1809], ["B", "4i", 0.4019, 0, 0.7082], ["Br", "4i", 0.0692, 0, 0.794], ["F", "4i", 0.3664, 0, 0.5013], ["F", "4i", 0.4386, 0, 0.1741], ["F", "8j", 0.1625, 0.334, 0.2552]], "relaxed_in": "r²SCAN+rVV10", "starting_structure": "a calculated one from the Alexandria database"}, "ground_state": {"method": "r²SCAN+rVV10", "program": "dft", "energy_above_hull_meV_per_atom": 66, "magnetic_order": "none"}, "notes_on_the_results": {"notes": ["With spin–orbit coupling the valence top is at Γ, so the holes' masses may differ from these.", "The remaining notes are on the crystal's structure and ground state.", "The crystal's relaxation moved far from the starting structure.", "The crystal's strongest bonds, judged by their lengths, formed layers before its relaxation, and now form a three-dimensional network.", "Started from a learned potential's guess instead, DFT relaxes the crystal into another form, with space group C2/m and 17.46 Å³ per atom, which is 4 meV per atom lower."]}, "run_times": {"this_property": ["r²SCAN+rVV10 single point with band energies, 5 runs (14 atoms, 45 k-points): from 7 s (bands at 263 k-points) to 27 s (bands at 320 k-points) on 16 vCPUs, summing to 98 s.", "r²SCAN+rVV10 single point with band energies, 2 runs (14 atoms, 45 k-points): 11 s (bands at 5 k-points) and 11 s (bands at 1 k-point) on 4 vCPUs (Intel Xeon).", "BoltzTraP2, band interpolation and Boltzmann transport (14 atoms, 4 bands, 596 irreducible k-points): 22 s on 4 vCPUs (AMD EPYC).", "Together these used 29 vCPU-minutes."]}}